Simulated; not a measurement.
{"formula": "BaAg2Sn2", "space_group": "I4/mmm", "property": "electric field gradients and quadrupole couplings", "method": {"name": "r²SCAN", "program": "dft", "known_error": "In our tests on 74 crystals, 83 quadrupole couplings of various elements lay typically 10% from the measured ones, and within 25% four times in five, though small ones can be far off."}, "notes": ["The gradients are for atoms at rest. Vzz is the tensor's principal value of largest size. A coupling is the size of eQVzz/h, for the isotope's tabulated quadrupole moment Q (Stone, IAEA, INDC(NDS)-0833, 2021).", "Spin–orbit coupling is left out, which can move the gradients at and beside Sn. In our tests it moved some heavy elements' by next to nothing, and Bi's in Bi₂Se₃ by over half."], "caution": "Some of these results are doubtful; see the notes after them.", "values": {"sites": {"Ba": {"Vzz_1e21_V_per_m2": 2.09, "asymmetry": 0.0, "Vzz_axis": "along c", "isotope": "137Ba", "quadrupole_coupling_size_MHz": 11.9, "highest_NQR_line_MHz": 5.97}, "Ag": {"Vzz_1e21_V_per_m2": -0.95, "asymmetry": 0.0}, "Sn": {"Vzz_1e21_V_per_m2": 9.18, "asymmetry": 0.0}}}, "structure": {"cell": {"a": 4.848, "c": 11.505}, "sites": [["Ba", "2a", 0, 0, 0], ["Ag", "4d", 0, 0.5, 0.25], ["Sn", "4e", 0, 0, 0.3746]], "relaxed_in": "r²SCAN", "starting_structure": "a measured one from the Crystallography Open Database"}, "ground_state": {"method": "r²SCAN", "program": "dft", "energy_above_hull_meV_per_atom": 0, "magnetic_order": "none"}, "notes_on_the_results": {"notes": ["At Ag and Sn, a coarser mesh of k-points may change the gradient by up to a quarter, or by 0.04 × 10²¹ V/m² where it is small.", "The remaining notes are on the crystal's structure and ground state.", "Learned potentials relaxed some other structures of this formula and put them higher, and DFT didn't calculate them, so one may still be lower."]}, "run_times": {"this_property": ["r²SCAN single point with electric field gradients, 2 runs (5 atoms): 16 s (1,600 k-points) and 25 s (3,087 k-points) on 4 vCPUs (AMD EPYC)."]}}